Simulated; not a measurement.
{"material": "amorphous SiO₂/largely crystalline HfO₂ with an oxide layer of 75% Th and 25% Ge", "family": "dipole layers between amorphous silica and largely crystalline hafnia", "design": {"dopant": "Ge", "codopant": "Th", "share": 75}, "added_cations_1e14_per_cm2": {"Ge": 1.81, "Th": 5.44}, "method": "Learned potentials made this structure. NEP89 quenched the two films, and PET-MAD relaxed them, and then, with every mass set to 25 u, melted the middle of the stack at 5000 K, held it at 3200 K for 4.5 ps, cooled it to 1400 K in 9 ps and then to 100 K, and relaxed it. r²SCAN at 500 eV (PAW, Γ point, dipole correction) then relaxed it for up to 12 steps, towards 0.12 eV/Å. Atoms tagged 0 stayed where the potentials put them, and those tagged 2 moved as one body. The undoped stacks' and crystalline oxides' values were calculated beforehand in the DFT code, with the same PAW files. A threshold shift is the vacuum step of a blank, which is the same stack with a layer of HfO₂, less this stack's.", "check_against_measurements": "This method missed its check: for six elements, differences between mean shifts were 0.32 V off, where 0.25 was allowed and predicting no change gives 0.44. That supports a large change's direction, and not its size. The other quantities are unchecked. No measured shift was compared for Ge. No measured shift was compared for Th.", "limits": "There is no silicon channel, gate metal or fixed charge, and the layer was put at the interface by hand. The potentials have no explicit long-range electrostatics. PET-MAD's energies favour large dipoles more than r²SCAN's do, so it probably exaggerates differences between layers. The slab's free faces can set its gap. The melt's height is fixed by an assumed volume for each oxide, which the added thickness mostly repeats.", "note": "This is one small glass. Its step scatters from glass to glass by 0.6 to 1.2 V, depending on the layer, so only the mean of many is a prediction. A state's shares are as the DFT code divides it among the atoms, and another division would give other shares.", "zero_of_the_shifts": "The blank only adds HfO₂ to HfO₂, which should shift nothing, yet its vacuum step lies 0.26 ± 0.05 V from that of the stack with no layer, for an unknown cause. So the zero of these shifts is unsure by about that much, and those from the blank were mostly more negative than the measured ones.", "threshold_shift_of_all_cells_V": {"mean": -0.305, "standard_error": 0.062, "cells": 126, "mean_from_the_stack_with_no_layer": -0.036}, "r2SCAN": {"vacuum_step_hafnia_less_silica_eV": -1.899, "slab_gap_eV": 3.988, "highest_filled_state_shares": {"O": 0.92, "Si": 0.03, "Hf": 0.0, "Ge": 0.0, "Th": 0.06}, "lowest_empty_state_shares": {"O": 0.46, "Si": 0.0, "Hf": 0.48, "Ge": 0.0, "Th": 0.06}, "threshold_shift_V": -0.1, "largest_force_left_eV_per_angstrom": 0.086, "dopants": {"Ge": {"effective_coordination_number": 3.99, "oxygen_bond_angstrom": 1.757, "share_of_its_oxygens_on_Si": 0.5, "share_of_its_oxygens_on_Hf": 0.0}, "Th": {"effective_coordination_number": 5.69, "oxygen_bond_angstrom": 2.349, "share_of_its_oxygens_on_Si": 0.29, "share_of_its_oxygens_on_Hf": 0.54}}, "Si_O_Si_bridges": 43, "oxygens_on_one_Si": 11, "O_O_bonds": 0}, "HSE06_on_that_structure": {"vacuum_step_hafnia_less_silica_eV": -2.054, "slab_gap_eV": 5.04}, "structure_from_the_learned_potentials": {"cell_angstrom": [10.5, 10.5, 29.0], "elements": "O O O O Si O O Si O O O Si O O Si O O Si O O O O O O O O O O Si O Si O Si O O Si O Si O O O O Si O Si O O Si O O Si Si Si O O Si O O O O O Si Si O Si Si O Si Si Si O O O O O O O O O O O Hf Hf O Hf Hf O O O O O O O O O O O O O Hf O Hf O Hf O O O Hf O O O O Hf O O O O O Hf O Hf O Hf Hf Hf Hf Hf Hf Hf Hf O O O Hf Hf O O Hf O O O Hf O Hf Ge O O O O O O O Th Th Th Ge O Th O O Th O Th O O O O O", "tags": "101111010100111100110011010010011000100010010101010101110000000101001001112111112221212111222121222222121211122211112212112111112122122222221112111111111111111111111111", "positions_angstrom": [[1.312, 2.014, 9.586], [8.316, 8.392, 5.192], [6.761, 9.519, 12.148], [9.834, 0.937, 10.877], [3.883, 6.027, 11.177], [10.139, 7.457, 17.714], [6.318, 6.711, 5.013], [6.68, 9.412, 10.534], [1.421, 1.264, 5.267], [7.735, 7.176, 11.676], [6.534, 1.057, 5.692], [5.37, 5.598, 5.705], [3.44, 7.636, 8.563], [5.597, 8.308, 10.01], [0.305, 2.946, 14.59], [5.326, 5.753, 11.825], [9.181, 1.003, 5.333], [1.27, 0.757, 8.564], [0.192, 1.737, 13.521], [0.851, 3.36, 11.521], [0.269, 9.429, 5.468], [5.67, 9.144, 5.5], [7.46, 4.818, 13.293], [3.412, 7.585, 11.134], [2.613, 5.385, 7.308], [9.806, 5.859, 12.265], [7.86, 4.992, 7.869], [8.038, 2.604, 7.05], [8.935, 4.472, 12.784], [3.978, 0.631, 5.468], [2.709, 4.539, 5.924], [9.266, 6.241, 9.744], [1.394, 0.63, 13.492], [3.137, 3.019, 6.221], [5.168, 0.045, 7.765], [8.206, 8.943, 8.092], [0.976, 9.942, 9.526], [0.126, 0.5, 5.85], [1.202, 4.577, 5.331], [2.591, 0.856, 7.637], [2.766, 5.234, 12.034], [9.595, 8.329, 7.513], [6.825, 8.054, 5.774], [6.187, 0.381, 10.078], [2.78, 1.459, 6.136], [3.69, 10.03, 9.865], [8.992, 4.563, 5.53], [9.244, 7.026, 11.154], [10.44, 6.802, 5.539], [4.266, 2.065, 9.563], [10.389, 5.257, 6.012], [0.169, 9.989, 10.952], [3.793, 6.082, 8.148], [10.096, 8.42, 11.178], [9.533, 3.536, 9.477], [4.808, 0.6, 9.248], [3.939, 5.173, 5.036], [8.042, 10.459, 7.526], [7.034, 8.044, 7.403], [0.086, 0.824, 7.463], [4.993, 6.322, 7.105], [9.786, 8.22, 5.898], [7.77, 4.099, 6.52], [8.042, 9.034, 9.689], [9.235, 4.966, 8.739], [3.985, 8.445, 9.858], [6.305, 4.276, 5.861], [5.329, 0.082, 6.142], [10.082, 2.628, 10.761], [7.97, 1.132, 6.415], [10.423, 5.112, 7.647], [1.085, 10.066, 12.311], [2.766, 1.438, 13.049], [0.083, 1.909, 18.658], [5.781, 7.026, 23.933], [7.001, 6.693, 19.671], [6.428, 4.62, 18.152], [4.557, 7.399, 20.185], [4.502, 0.011, 20.351], [9.865, 4.227, 14.136], [8.544, 1.774, 22.17], [1.824, 8.771, 23.559], [4.41, 0.022, 22.46], [10.153, 10.475, 20.333], [9.657, 3.524, 22.46], [5.837, 1.642, 19.915], [5.822, 5.269, 21.977], [7.246, 0.156, 20.2], [1.759, 3.732, 14.522], [6.124, 2.139, 15.618], [8.223, 7.02, 23.985], [2.971, 0.022, 23.984], [3.294, 5.272, 22.172], [1.469, 0.1, 15.031], [0.53, 7.024, 23.931], [2.119, 3.197, 19.951], [5.781, 3.522, 23.935], [0.573, 8.77, 21.974], [2.971, 3.522, 23.987], [1.823, 5.272, 23.559], [8.222, 0.021, 23.983], [7.076, 8.771, 23.56], [9.669, 6.941, 20.334], [1.824, 1.77, 23.559], [4.926, 3.502, 20.332], [0.572, 5.272, 21.973], [10.314, 10.097, 17.521], [10.402, 8.513, 19.517], [3.892, 5.402, 18.282], [3.294, 1.773, 22.171], [8.546, 8.771, 22.17], [8.543, 5.273, 22.169], [1.202, 0.93, 16.863], [2.854, 6.286, 15.452], [7.791, 0.693, 17.067], [7.55, 6.846, 16.762], [8.222, 3.523, 23.987], [5.822, 1.764, 21.977], [3.548, 8.974, 19.064], [0.571, 1.763, 21.975], [7.114, 2.933, 17.221], [5.332, 1.718, 18.026], [7.074, 1.77, 23.561], [6.594, 8.698, 19.924], [1.647, 7.077, 17.02], [5.369, 5.404, 19.68], [8.799, 0.657, 18.831], [2.469, 4.043, 18.236], [4.408, 3.523, 22.463], [1.347, 1.413, 20.032], [2.971, 7.022, 23.985], [5.822, 8.77, 21.977], [3.465, 8.178, 17.182], [9.66, 0.023, 22.458], [7.074, 5.272, 23.561], [3.294, 8.772, 22.17], [0.531, 3.524, 23.929], [4.409, 7.024, 22.46], [5.781, 0.023, 23.933], [0.53, 0.022, 23.931], [8.386, 8.985, 18.833], [5.72, 0.209, 16.639], [7.692, 2.398, 19.154], [9.66, 7.023, 22.458], [7.208, 8.101, 13.094], [1.062, 5.268, 17.681], [4.82, 3.242, 12.775], [5.915, 7.295, 13.934], [3.926, 5.353, 9.637], [8.888, 3.204, 11.829], [6.425, 9.043, 15.815], [5.523, 9.256, 18.319], [4.002, 2.518, 14.907], [2.93, 2.874, 11.133], [8.725, 5.687, 18.334], [5.721, 4.723, 13.197], [2.624, 2.545, 16.945], [5.293, 6.979, 16.015], [0.034, 2.286, 16.013], [5.173, 4.842, 14.876], [1.366, 5.914, 13.874], [0.486, 7.283, 15.332], [8.738, 8.737, 16.234], [2.288, 0.181, 18.738], [4.07, 0.475, 15.666], [1.781, 7.957, 19.071], [8.694, 4.023, 16.98], [8.588, 8.448, 14.07]]}, "structure_after_r2SCAN": {"cell_angstrom": [10.5, 10.5, 29.0], "elements": "O O O O Si O O Si O O O Si O O Si O O Si O O O O O O O O O O Si O Si O Si O O Si O Si O O O O Si O Si O O Si O O Si Si Si O O Si O O O O O Si Si O Si Si O Si Si Si O O O O O O O O O O O Hf Hf O Hf Hf O O O O O O O O O O O O O Hf O Hf O Hf O O O Hf O O O O Hf O O O O O Hf O Hf O Hf Hf Hf Hf Hf Hf Hf Hf O O O Hf Hf O O Hf O O O Hf O Hf Ge O O O O O O O Th Th Th Ge O Th O O Th O Th O O O O O", "tags": "101111010100111100110011010010011000100010010101010101110000000101001001112111112221212111222121222222121211122211112212112111112122122222221112111111111111111111111111", "positions_angstrom": [[1.274, 2.021, 9.582], [8.316, 8.392, 5.192], [6.775, 9.483, 12.137], [9.881, 0.903, 10.869], [3.968, 6.032, 11.144], [10.32, 7.356, 17.617], [6.318, 6.711, 5.013], [6.691, 9.432, 10.52], [1.421, 1.264, 5.267], [7.76, 7.133, 11.602], [6.534, 1.057, 5.692], [5.37, 5.598, 5.705], [3.433, 7.634, 8.564], [5.621, 8.332, 9.961], [0.466, 2.883, 14.497], [5.414, 5.727, 11.755], [9.181, 1.003, 5.333], [1.27, 0.757, 8.564], [0.325, 1.667, 13.439], [0.906, 3.388, 11.494], [0.269, 9.429, 5.468], [5.67, 9.144, 5.5], [7.565, 4.779, 13.273], [3.484, 7.584, 11.129], [2.613, 5.385, 7.308], [9.86, 5.831, 12.227], [7.86, 4.992, 7.869], [8.038, 2.604, 7.05], [9.032, 4.421, 12.74], [3.978, 0.631, 5.468], [2.709, 4.539, 5.924], [9.308, 6.249, 9.716], [1.534, 0.569, 13.396], [3.137, 3.019, 6.221], [5.168, 0.045, 7.765], [8.206, 8.943, 8.092], [1.008, 9.922, 9.49], [0.126, 0.5, 5.85], [1.202, 4.577, 5.331], [2.591, 0.856, 7.637], [2.856, 5.232, 11.999], [9.595, 8.329, 7.513], [6.825, 8.054, 5.774], [6.181, 0.404, 10.096], [2.78, 1.459, 6.136], [3.698, 10.038, 9.866], [8.992, 4.563, 5.53], [9.283, 7.003, 11.135], [10.44, 6.802, 5.539], [4.266, 2.078, 9.504], [10.389, 5.257, 6.012], [0.205, 9.958, 10.917], [3.793, 6.082, 8.148], [10.126, 8.402, 11.143], [9.552, 3.536, 9.46], [4.814, 0.606, 9.241], [3.939, 5.173, 5.036], [8.042, 10.459, 7.526], [7.034, 8.044, 7.403], [0.086, 0.824, 7.463], [4.993, 6.322, 7.105], [9.786, 8.22, 5.898], [7.77, 4.099, 6.52], [8.059, 9.068, 9.688], [9.235, 4.966, 8.739], [4.008, 8.455, 9.837], [6.305, 4.276, 5.861], [5.329, 0.082, 6.142], [10.167, 2.603, 10.704], [7.97, 1.132, 6.415], [10.423, 5.112, 7.647], [1.193, 10.012, 12.226], [2.895, 1.386, 12.957], [0.278, 1.816, 18.536], [6.012, 6.916, 23.792], [7.197, 6.613, 19.537], [6.679, 4.504, 18.066], [4.752, 7.295, 20.045], [4.762, -0.122, 20.206], [9.999, 4.154, 14.066], [8.775, 1.664, 22.03], [2.055, 8.661, 23.418], [4.641, -0.088, 22.319], [10.374, 10.378, 20.202], [9.888, 3.414, 22.319], [6.082, 1.562, 19.772], [6.053, 5.159, 21.836], [7.467, 0.061, 20.063], [1.918, 3.66, 14.391], [6.312, 2.039, 15.47], [8.454, 6.91, 23.844], [3.202, -0.088, 23.843], [3.526, 5.162, 22.031], [1.628, 0.006, 14.918], [0.761, 6.914, 23.79], [2.316, 3.132, 19.803], [6.012, 3.412, 23.794], [0.804, 8.66, 21.833], [3.203, 3.412, 23.846], [2.054, 5.162, 23.418], [8.454, -0.089, 23.842], [7.307, 8.661, 23.42], [9.882, 6.834, 20.206], [2.055, 1.66, 23.418], [5.133, 3.403, 20.195], [0.803, 5.162, 21.832], [10.54, 10.003, 17.385], [10.601, 8.419, 19.4], [4.153, 5.333, 18.114], [3.525, 1.663, 22.03], [8.777, 8.661, 22.029], [8.774, 5.163, 22.028], [1.437, 0.838, 16.747], [2.975, 6.239, 15.345], [8.005, 0.628, 16.933], [7.761, 6.786, 16.623], [8.453, 3.413, 23.846], [6.053, 1.654, 21.836], [3.753, 8.885, 18.942], [0.802, 1.653, 21.834], [7.341, 2.823, 17.064], [5.556, 1.608, 17.899], [7.305, 1.66, 23.42], [6.794, 8.63, 19.769], [1.824, 7.033, 16.898], [5.592, 5.309, 19.552], [9.016, 0.557, 18.688], [2.699, 3.994, 18.106], [4.64, 3.413, 22.322], [1.555, 1.345, 19.893], [3.203, 6.912, 23.844], [6.053, 8.66, 21.836], [3.633, 8.128, 17.05], [9.891, -0.087, 22.317], [7.306, 5.162, 23.42], [3.525, 8.662, 22.029], [0.762, 3.414, 23.788], [4.64, 6.914, 22.319], [6.013, -0.087, 23.792], [0.762, -0.088, 23.79], [8.592, 8.898, 18.694], [5.923, 0.134, 16.471], [7.921, 2.305, 19.024], [9.891, 6.913, 22.317], [7.264, 8.05, 13.032], [1.291, 5.2, 17.541], [4.921, 3.258, 12.703], [5.998, 7.18, 13.849], [3.96, 5.346, 9.618], [8.964, 3.147, 11.799], [6.634, 8.971, 15.654], [5.722, 9.122, 18.145], [4.164, 2.452, 14.791], [2.987, 2.901, 11.103], [8.895, 5.616, 18.18], [5.825, 4.737, 13.152], [2.831, 2.498, 16.831], [5.457, 6.925, 15.975], [0.266, 2.203, 15.922], [5.297, 4.783, 14.844], [1.461, 5.863, 13.794], [0.618, 7.305, 15.242], [8.978, 8.645, 16.067], [2.516, 0.113, 18.621], [4.217, 0.41, 15.592], [1.982, 7.885, 18.951], [8.881, 3.942, 16.788], [8.721, 8.336, 13.908]]}, "run_times": ["melt and quench of 2 cells with the learned potential PET-MAD, 64 runs (168 atoms): 3,576 to 6,918 s each on 4 vCPUs (AMD EPYC, Intel Xeon).", "r²SCAN relaxation, 127 runs (168 atoms): 183 to 1,219 s each on 16 vCPUs (AMD EPYC, Intel Xeon).", "HSE06 single point, 4 runs (168 atoms): 518 to 1,259 s each on 16 vCPUs (AMD EPYC, Intel Xeon)."]}